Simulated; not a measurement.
{"formula": "Ca2Ni3Si2", "space_group": "Pmma", "property": "plasma frequency and Fermi velocity", "method": {"name": "r²SCAN", "program": "The DFT code and BoltzTraP2 26.3.1", "known_error": "In our tests on 28 metals, its plasma frequencies missed the measured ones by 13% in the median and were mostly too high, most of all in the magnets Fe and FeSn, at 1.7 and 2.6 times the measured."}, "notes": ["BoltzTraP2 interpolated the bands from 1038 irreducible k-points. The sums over the Fermi surface are at 300 K, without spin–orbit coupling. The plasma frequency is Drude's, unscreened. All electrons are taken to have one mean free path λ, which isn't calculated. Correlations that make electrons heavier are left out."], "values": {"plasma_frequency_eV": 3.02, "rms_fermi_velocity_1e5_m_per_s": 3.21, "resistivity_times_mean_free_path_1e-16_ohm_m2": 18.9, "lowest_plasma_frequency_eV": 1.35, "highest_plasma_frequency_eV": 4.12, "resistivity_times_mean_free_path_along_best_axis_1e-16_ohm_m2": 11.1, "resistivity_times_mean_free_path_along_worst_axis_1e-16_ohm_m2": 59.9}, "structure": {"cell": {"a": 8.977, "b": 3.88, "c": 6.913}, "sites": [["Ca", "2a", 0, 0, 0], ["Ca", "2f", 0.25, 0.5, 0.3249], ["Ni", "2e", 0.25, 0, 0.6784], ["Ni", "4j", 0.0715, 0.5, 0.6508], ["Si", "2c", 0, 0, 0.5], ["Si", "2f", 0.25, 0.5, 0.8788]], "relaxed_in": "r²SCAN", "starting_structure": "a calculated one, made by putting other elements into a structure from the Materials Project or the Crystallography Open Database and relaxing it with the learned potential PET-OMat"}, "ground_state": {"method": "r²SCAN", "program": "dft", "energy_above_hull_meV_per_atom": 8, "magnetic_order": "none"}, "notes_on_the_results": {"notes": ["The plasma frequency is 4.12 eV along b, 2.92 along a and 1.35 along c, with a root mean square of 3.02. On their own k-mesh, these sums have 0.58 states per eV and atom at the Fermi level.", "The resistivity times λ is 11.1 × 10⁻¹⁶ Ω m² along b, 19.0 along a and 59.9 along c, with a harmonic mean of 18.9."]}, "run_times": {"this_property": ["r²SCAN single point with band energies, 8 runs (14 atoms, 168 k-points): from 10 s (bands at 69 k-points) to 54 s (bands at 320 k-points) on 16 vCPUs, summing to 3.4 min.", "BoltzTraP2, band interpolation and Boltzmann transport, 4 runs (14 atoms, 8 bands): from 3 s (69 irreducible k-points) to 9 s (1,038 irreducible k-points) on 4 vCPUs (AMD EPYC), summing to 20 s.", "Together these used 56 vCPU-minutes."]}}